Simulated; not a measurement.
{"formula": "TaOBrCl2", "space_group": "C2/m", "property": "orbital make-up of the electronic states", "method": {"name": "r²SCAN+rVV10, with Löwdin's projections of the states", "program": "our DFT code", "known_error": "In our tests on 61 crystals, our DFT code and VASP agreed within 0.05 eV on a centre and 1 point on a share nine times in ten, but another choice of orbitals often changes a share by 10 to 60% of itself, and typically moves a centre by 0.1 eV, or by 0.3 for an early metal's d and 0.7 for a metal's p."}, "notes": ["Our DFT code projects the states on free atoms' orbitals, made orthogonal by Löwdin's method, and our own script averages over energy, so counts and shares are approximate.", "A shell's centre is the mean energy of the middle 80% of its filled states, over all its element's atoms, and its marks are the means around their 10% and 90% points. Its count includes its share of the bonds, so a formally empty shell has one too.", "What a shell has below the lowest energy that is counted, as in the 2s bands of N, O and F, is left out, so its count can be short.", "Energies are from the valence-band top, and states are counted down to −12 eV. A shell may have gaps between its marks, so its centre is a mean and needn't be a level. Weight in a distant band can pull a mark far out, and the centre too.", "The shares of the highest filled and the lowest empty state are means over any states that are degenerate with them. Those within 0.3 eV can differ, since a flatter band nearby can outweigh that state.", "The rest of the states lies in shells that aren't named, such as most elements' outer s, or in no orbital, as between the atoms. Most metals' empty p shells aren't projected on, so their neighbours' counts and shares take in part of that weight.", "These states are calculated without spin–orbit coupling, which would split Br 4p and Ta 5d.", "The remaining notes are on the crystal's structure and ground state.", "The gap of a halide in r²SCAN+rVV10 is typically 25 to 35% too narrow, by our tests."], "structure": {"cell": {"a": 12.993, "b": 3.799, "c": 11.258, "beta": 121.16}, "sites": [["Ta", "4i", 0.127, 0, 0.1947], ["O", "4i", 0.3869, 0, 0.8275], ["Br", "4i", 0.3438, 0, 0.3011], ["Cl", "4i", 0.1022, 0, 0.9549], ["Cl", "4i", 0.1135, 0, 0.3884]], "relaxed_in": "r²SCAN+rVV10", "starting_structure": "a calculated one from the Open Quantum Materials Database"}, "values": {"filled_shells": {"Ta 5d": {"electrons_per_atom": 2.6, "centre_eV": -3.12, "lower_mark_eV": -4.6, "upper_mark_eV": -1.2}, "O 2p": {"electrons_per_atom": 4.8, "centre_eV": -2.73, "lower_mark_eV": -5.2, "upper_mark_eV": -0.6}, "Br 4p": {"electrons_per_atom": 5.2, "centre_eV": -1.08, "lower_mark_eV": -2.9, "upper_mark_eV": -0.1}, "Cl 3p": {"electrons_per_atom": 5.3, "centre_eV": -1.94, "lower_mark_eV": -3.8, "upper_mark_eV": -0.5}}, "shares_within_0.3_eV_of_the_valence_band_top_percent": {"Br 4p": 65, "Cl 3p": 20, "O 2p": 11, "Ta 5d": 3, "the rest": 1}, "shares_within_0.3_eV_of_the_conduction_band_bottom_percent": {"Ta 5d": 72, "Cl 3p": 14, "Br 4p": 11, "the rest": 4}, "shares_of_the_highest_filled_state_percent": {"Br 4p": 73, "Cl 3p": 17, "Ta 5d": 8, "the rest": 1}, "shares_of_the_lowest_empty_state_percent": {"Ta 5d": 82, "Br 4p": 10, "Cl 3p": 8, "the rest": 1}}, "ground_state": {"method": "r²SCAN+rVV10", "program": "our DFT code", "energy_above_hull_meV_per_atom": 0, "magnetic_order": "none"}, "run_times": {"this_property": ["Our DFT code, r²SCAN+rVV10 single point with density of states (10 atoms, 7×7×7 k-mesh, 16×16×16 k-mesh for the density of states): 92 s on 16 vCPUs (Intel Xeon)."]}}